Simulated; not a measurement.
{"formula": "Y2MgCu2", "space_group": "C2/c", "property": "orbital make-up of the electronic states", "method": {"name": "r²SCAN, with Löwdin's projections of the states", "program": "our DFT code", "known_error": "In our tests on 61 crystals, our DFT code and VASP agreed within 0.05 eV on a centre and 1 point on a share nine times in ten, but another choice of orbitals often changes a share by 10 to 60% of itself, and typically moves a centre by 0.1 eV, or by 0.3 for an early metal's d and 0.7 for a metal's p."}, "notes": ["Our DFT code projects the states on free atoms' orbitals, made orthogonal by Löwdin's method, and our own script averages over energy, so counts and shares are approximate.", "A shell's centre is the mean energy of the middle 80% of its filled states, over all its element's atoms, and its marks are the means around their 10% and 90% points. Its count includes its share of the bonds, so a formally empty shell has one too.", "Energies are from the Fermi level, and states are counted down to −12 eV, or −17 for Y 4d. A shell may have gaps between its marks, so its centre is a mean and needn't be a level. Weight in a distant band can pull a mark far out, and the centre too.", "Densities of states are of both spins, and are converged to about 5%, except beside narrow peaks and in dips. Those at the Fermi level are averaged over about 0.1 eV, so beside a steep edge they take in its tail.", "The rest of the states lies in shells that aren't named, such as most elements' outer s, or in no orbital, as between the atoms. Most metals' empty p shells aren't projected on, so their neighbours' counts and shares take in part of that weight.", "The d shell of Y is wide enough to take in part of the neighbours' states, so its weight in the filled states and at the Fermi level can be too high."], "structure": {"cell": {"a": 10.031, "b": 5.476, "c": 8.109, "beta": 105.43}, "sites": [["Y", "8f", 0.1463, 0.1674, 0.1462], ["Mg", "4e", 0, 0.6584, 0.25], ["Cu", "8f", 0.1424, 0.3429, 0.4996]], "relaxed_in": "r²SCAN", "starting_structure": "a calculated one from the Alexandria database"}, "values": {"filled_shells": {"Y 4d": {"electrons_per_atom": 2.3, "centre_eV": -1.75, "lower_mark_eV": -4.0, "upper_mark_eV": -0.2}, "Cu 3d": {"electrons_per_atom": 9.7, "centre_eV": -3.29, "lower_mark_eV": -3.8, "upper_mark_eV": -2.7}}, "states_at_the_fermi_level_per_eV_per_atom": 0.73, "mean_states_per_eV_per_atom_in_ranges_from_the_fermi_level": {"−1.5 to 0 eV": 0.59, "−0.3 to 0 eV": 0.69, "0 to 0.3 eV": 0.8, "0 to 1.5 eV": 0.89}, "shares_at_the_fermi_level_percent": {"Y 4d": 65, "Cu 3d": 5, "the rest": 31}, "states_at_the_fermi_level_per_eV_per_atom_of_its_element": {"Y 4d": 1.18, "Cu 3d": 0.084}}, "ground_state": {"method": "r²SCAN", "program": "our DFT code", "energy_above_hull_meV_per_atom": 50, "magnetic_order": "none"}, "notes_on_the_results": {"notes": ["Within 1.5 eV of the Fermi level the density of states, per eV and atom and averaged over about 0.1 eV, is highest (1.10) at +0.45 eV. Within 1.5 eV of the Fermi level it is lowest (0.46) at the lower end of that range.", "The remaining notes are on the crystal's structure and ground state.", "The crystal lies 50 meV per atom above another structure of this formula, a measured one (COD 7222594) in space group P4/mbm."]}, "run_times": {"this_property": ["Our DFT code, r²SCAN single point with density of states (10 atoms, 320 k-points, 1,764-point k-mesh for the density of states): 33 s on 16 vCPUs (AMD EPYC)."]}}